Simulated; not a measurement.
{"formula": "ScTiPt2Cu2Al2", "space_group": "P-4m2", "property": "relaxed structure and formation energy", "method": {"name": "r²SCAN", "program": "dft", "known_error": "On alloys and other crystals with few anions or none in our tests, it missed measured formation enthalpies by 0.05 eV per atom and volumes by 1.5% on average. Its competing phases and elements may have used any of our builds. Put on one zero, their energies agreed within 0.13 meV per atom in nine of ten, but about one magnetic run in fifty ended in another state."}, "notes": ["A learned potential took the relaxation's first steps, and DFT finished it. No distortion of lower symmetry was looked for, except any that an order of spins or orbitals brings, so the crystal may be unstable against one.", "The values with spin–orbit coupling rest on a further run, with no atom moved. All the others leave it out.", "The hull is built from a list of measured and predicted phases of these elements, in the same method. Most of those were relaxed by a learned potential and then loosely by DFT, which in a few left the potential's cell as it was.", "In our tests the cohesive energies of 22 transition metals missed by 0.4 eV per atom on average, and a compound carries its elements' errors in proportion.", "The states at the Fermi level are averaged over about 0.1 eV.", "A label such as Al1 counts that element's sites, in the structure's order.", "Our list of phases has no other structure of this formula, so none was compared."], "values": {"formation_energy_eV_per_atom": -0.818, "energy_above_hull_meV_per_atom": 29, "cohesive_energy_eV_per_atom": 5.2, "band_gap_eV": 0.0, "states_at_fermi_level_per_eV_per_atom": 0.49, "unenhanced_sommerfeld_coefficient_mJ_per_K2_per_mol_of_atoms": 1.15, "density_g_per_cm3": 9.29, "volume_Å3_per_atom": 14.84, "magnetic_order": "none", "formation_energy_with_spin_orbit_eV_per_atom": -0.812, "band_gap_with_spin_orbit_eV": 0.0, "states_at_fermi_level_with_spin_orbit_per_eV_per_atom": 0.47, "dimensions_of_bonding": 3, "is_polar": false, "nearest_neighbours_Å": {"Pt–Al": 2.62, "Ti–Pt": 2.62, "Cu–Al": 2.63, "Ti–Cu": 2.63, "Sc–Cu": 2.74}, "neighbours": {"Sc": "4 Cu at 2.74 Å, 4 Pt at 2.74 Å and 6 Al (4 at 3.09 and 2 at 3.10 Å)", "Ti": "4 Pt at 2.62 Å, 4 Cu at 2.63 Å and 6 Al (4 at 3.09 and 2 at 3.10 Å)", "Pt": "2 Ti at 2.62 Å, 4 Al (2 at 2.62 and 2 at 2.74 Å), 2 Sc at 2.74 Å and 5 Cu (1 at 2.91 and 4 at 3.09 Å)", "Cu": "2 Ti at 2.63 Å, 4 Al (2 at 2.63 and 2 at 2.74 Å), 2 Sc at 2.74 Å and 5 Pt (1 at 2.91 and 4 at 3.09 Å)", "Al1": "4 Cu at 2.74 Å, 4 Pt at 2.74 Å, 4 Sc at 3.09 Å and 2 Ti at 3.10 Å", "Al2": "4 Pt at 2.62 Å, 4 Cu at 2.63 Å, 4 Ti at 3.09 Å and 2 Sc at 3.10 Å"}, "lowest_mixture_of_other_formulas": [{"formula": "TiPtCuAl", "space_group": "F-43m", "share_of_atoms": 0.5, "formation_energy_eV_per_atom": -0.77, "structure_is_from": "OQMD"}, {"formula": "ScPtAl", "space_group": "Pnma", "share_of_atoms": 0.375, "formation_energy_eV_per_atom": -1.232, "structure_is_by_analogy": true}, {"formula": "Cu", "share_of_atoms": 0.125}], "energy_above_that_mixture_meV_per_atom": 29}, "structure": {"cell": {"a": 4.373, "c": 6.208}, "sites": [["Sc", "1a", 0, 0, 0], ["Ti", "1c", 0.5, 0.5, 0.5], ["Pt", "2g", 0, 0.5, 0.2665], ["Cu", "2g", 0, 0.5, 0.7345], ["Al", "1b", 0.5, 0.5, 0], ["Al", "1d", 0, 0, 0.5]], "relaxed_in": "r²SCAN", "before_relaxation": {"source": "a calculated one from the Open Quantum Materials Database", "space_group": "P-4m2", "cell": {"a": 4.397, "c": 6.231}, "sites": [["Sc", "1a", 0, 0, 0], ["Ti", "1c", 0.5, 0.5, 0.5], ["Pt", "2g", 0, 0.5, 0.2646], ["Cu", "2g", 0, 0.5, 0.7374], ["Al", "1b", 0.5, 0.5, 0], ["Al", "1d", 0, 0, 0.5]]}}, "notes_on_the_results": {"notes": ["The formation energy is relative to hcp Sc (ferromagnetic in r²SCAN, unlike the real metal; the moments lower that metal by about 40 meV per Sc atom), ω-Ti (lower in r²SCAN than its usual form), fcc Pt, fcc Cu and fcc Al.", "No lower state came from starting with parallel or opposed spins."]}, "run_times": {"relaxation_and_ground_state": ["The learned potential PET-MAD, first guess at the structure, which DFT may not use (8 atoms): 10 s on 4 vCPUs (AMD EPYC).", "r²SCAN single point, 9 runs: from 12 s (8 atoms, 72 k-points, spin-polarised) to 28 s (16 atoms, 128 k-points, spin-polarised, light settings) on 4 vCPUs, summing to 2.9 min.", "r²SCAN single point (16 atoms, 128 k-points, spin-polarised, light settings): 18 s on 16 vCPUs (Intel Xeon).", "r²SCAN relaxation (8 atoms, 288 k-points, 4 steps): 18 s on 4 vCPUs (AMD EPYC).", "r²SCAN single point with band energies (8 atoms, 392 k-points, bands at 186 k-points): 17 s on 4 vCPUs (AMD EPYC).", "r²SCAN single point with density of states (8 atoms, 245 k-points, 1,960-point k-mesh for the density of states): 20 s on 4 vCPUs (AMD EPYC).", "r²SCAN+SOC single point with density of states (8 atoms, 245 k-points, 1,960-point k-mesh for the density of states): 24 s on 16 vCPUs (AMD EPYC).", "Together these used 27 vCPU-minutes."]}}